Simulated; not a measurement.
{"material": "amorphous Ta₂O₅", "defect": "Hf in place of Ta", "method": "These results are calculated by density functional theory, in the hybrid HSE06 unless a key names another functional. The film is modelled by 6 periodic cells, with no surface, which were chosen from 8 for a low energy and a wide gap. First the learned potential PET-MAD-S 1.6 quenched them from the melt at about 70 K/ps, with springs to keep hot anions from pairing. r²SCAN then aged each by keeping whichever of over 100 local disturbances lowered it, and r²SCAN+rVV10 relaxed it to zero stress. Plain r²SCAN then relaxed its atoms once more. Each site is a random Ta atom of a cell. The film only relaxes about the defect, and isn't melted or annealed with it, so an impurity that was there during growth may be bonded otherwise. Our plane-wave PAW DFT code relaxed each charge at fixed volume and spin, first in r²SCAN (500 eV) from distorted starts and from the neighbouring charges' structures, and then in HSE06 (450 eV) from the best of those, at Γ. Spin–orbit coupling and zero-point motion are left out. Charged cells have Kumagai and Oba's correction, and vertical levels that of Gake et al., both in our own code, with the film's dielectric constants from perturbation theory in r²SCAN, at Γ in one to three of its cells.", "known_error": "In our tests, mostly on vacancies, H and main-group guests in oxides and nitrides, a site's thermodynamic level in HSE06 moved by 0.05 eV in VASP at the same structures (root mean square), by 0.2 in a cell four times as large, and by 0.2 with 60% more starts, which moved a mean of six sites by 0.1. Most hardly moved, and a few by 1 eV or more. Those starts moved HSE06's vertical levels by 0.4 eV, and formation energies in both HSE06 and r²SCAN by 0.2, apart from two sites in Si₃N₄. Where we compared them, HSE06's gaps of such cells lay from about 1.5 eV under measured ones (SiO₂ and AlN) to about 1 over (Nb₂O₅), so whether a level near an edge is in a real film's gap isn't settled.", "check_against_measurements": "In HSE06, eleven vertical levels in amorphous oxides were 0.9 eV from measured absorption, photoemission and detrapping energies (root mean square), which misses our bar of 0.6, though an absorption also has the attraction that these leave out. The error in a change was 1.2 eV, against 2.1 for predicting none. HSE06's thermodynamic levels in two silicate glasses failed against redox potentials in melts: under 80% of pairs were in order, and changes were worse than predicting none. A melt compensates each charge and these cells don't, and the errors follow the defect's charge, by about 1 eV for each unit.", "definitions": "A level is the Fermi level at which two relaxed charges are equal in energy, whatever barrier lies between them. A vertical level keeps the atoms of its first charge, and has no attraction between electron and hole. Each method's edges are its own highest filled and lowest empty levels of the same cell with nothing added. They can be tail states, and they and the film's own traps can lie on the miscoordinated atoms that a fast quench leaves. U is the level at which a charge gains an electron less that at which it loses one. It is given only at sites where every carrier is on or beside the defect, and the spin on the Hf changes in both steps with no bond between anions made or broken, so its mean needn't be the difference of the mean levels. A carrier counts as spread if under about half of it lies in a sphere of 15 atoms' volume. So small a cell can't hold a shallow, hydrogen-like state. A state with no unpaired electron is spin-restricted. Each method has its own state of each charge, which is the lowest that it found, except that one with a spread carrier has to be 0.7 eV lower to count, and one with a carrier trapped elsewhere 0.5 eV. Charges that weren't tried can be lower, as the film itself can trap further carriers. A bond is any contact within 0.45 Å of the covalent radii's sum that no third atom bridges at over 80°. Formation energies have the Fermi level at the method's own valence edge, and exchange atoms with hcp Hf and bcc Ta. They leave out what the glass itself gained, where undoing the defect shows a gain. If the Hf held all the change, its formal valence would be the charge plus 5. An atom's spin or share is that in its Voronoi cell.", "charges_tried": ["0", "−1", "−2"], "site": "6 of 6", "place_angstrom": [7.33, 2.0, 0.21], "bonds_of_the_Ta_that_was_there_in_r2scan": "O at 1.84, O at 1.85, O at 1.89, O at 2.00, O at 2.13 Å", "the_host_cells_atoms_by_number_of_bonds_in_r2scan": {"O": {"2": 54, "3": 21}, "Ta": {"4": 1, "5": 9, "6": 18, "7": 2}}, "structure_before_relaxing_made_from_the_r2scan_host": {"lattice_angstrom": [[11.771, -0.259, -0.158], [-0.258, 11.714, 0.072], [-0.147, 0.063, 10.835]], "positions_angstrom": {"O1": [6.88, 5.65, 2.78], "O2": [3.8, 0.93, 8.19], "O3": [10.75, 1.14, 3.87], "O4": [6.19, 8.53, 7.12], "O5": [8.62, 11.17, 3.33], "O6": [0.07, 5.25, 7.31], "O7": [11.25, 5.93, 4.68], "O8": [5.7, 2.17, 9.89], "O9": [7.59, 6.25, 7.73], "O10": [4.79, 5.9, 7.98], "O11": [0.36, 3.97, 9.86], "O12": [8.88, 4.71, 0.42], "O13": [8.34, 9.63, 6.53], "O14": [4.68, 4.22, 3.54], "O15": [10.03, 8.7, 3.91], "O16": [6.92, 3.32, 1.42], "O17": [3.72, 3.0, 0.75], "O18": [0.02, 7.33, 10.18], "O19": [7.99, 8.76, 2.0], "O20": [2.47, 4.02, 6.28], "O21": [2.38, 10.32, 9.46], "O22": [5.54, 10.63, 3.24], "O23": [1.29, 1.76, 7.26], "O24": [2.24, 11.01, 6.67], "O25": [1.93, 5.25, 3.95], "O26": [4.18, 1.75, 5.39], "O27": [5.2, 10.63, 8.81], "O28": [0.22, 9.36, 5.98], "O29": [8.71, 3.28, 3.51], "O30": [5.91, 9.42, 0.52], "O31": [2.63, 3.12, 8.89], "O32": [11.24, 0.87, 9.79], "O33": [4.19, 6.58, 5.5], "O34": [7.0, 7.18, 4.82], "O35": [10.67, 11.43, 1.7], "O36": [6.95, 1.12, 4.34], "O37": [3.32, 9.97, 1.47], "O38": [2.08, 2.46, 3.25], "O39": [4.24, 0.28, 0.14], "O40": [1.94, 1.11, 10.06], "O41": [7.75, 3.27, 7.35], "O42": [1.88, 0.48, 1.67], "O43": [-0.07, 3.37, 5.35], "O44": [5.27, 11.01, 6.23], "O45": [9.28, 1.61, 5.73], "O46": [8.77, 1.92, 9.84], "O47": [9.37, 9.86, 0.3], "O48": [9.12, 7.62, 10.1], "O49": [10.74, 8.2, 1.55], "O50": [4.25, 6.86, 3.08], "O51": [7.81, 0.35, 7.66], "O52": [9.7, 5.87, 2.59], "O53": [6.9, 6.97, 10.6], "O54": [10.74, 9.3, 8.57], "O55": [1.86, 6.74, 6.01], "O56": [1.03, 7.52, 3.08], "O57": [8.87, 1.57, 1.63], "O58": [0.51, 10.06, 0.28], "O59": [6.21, 4.84, 5.71], "O60": [0.43, 10.75, 3.52], "O61": [9.99, 5.4, 8.98], "O62": [2.64, 8.86, 4.65], "O63": [4.86, 3.24, 7.58], "O64": [4.79, 1.31, 2.74], "O65": [1.16, 0.84, 4.98], "O66": [9.68, 7.58, 6.49], "O67": [11.65, 2.16, 1.5], "O68": [6.76, 0.35, 0.83], "O69": [10.55, 11.29, 6.5], "O70": [6.91, 4.48, 9.39], "O71": [3.49, 8.67, 7.61], "O72": [2.02, 6.32, 8.67], "O73": [3.15, 11.3, 4.21], "O74": [10.78, 2.15, 7.67], "O75": [7.52, 9.66, 9.23], "Ta76": [7.51, 8.73, 10.9], "Ta77": [8.28, 4.61, 2.24], "Ta78": [5.55, 5.86, 4.2], "Ta79": [9.51, 9.79, 2.37], "Ta80": [8.82, 1.89, 7.7], "Ta81": [6.67, 10.31, 7.66], "Ta82": [0.74, 2.27, 9.05], "Ta83": [7.74, 7.66, 6.42], "Ta84": [3.79, 2.84, 2.63], "Ta85": [1.61, 10.39, 4.97], "Ta86": [8.26, 5.8, 9.72], "Ta87": [5.14, 0.19, 4.53], "Ta88": [2.67, 7.04, 4.08], "Ta89": [10.46, 1.18, 0.57], "Ta90": [0.7, 1.01, 3.05], "Ta91": [11.39, 1.3, 5.82], "Ta92": [3.27, 2.45, 6.86], "Ta93": [0.82, 4.99, 5.5], "Ta94": [3.26, 6.86, 7.36], "Ta95": [0.15, 5.69, 9.08], "Ta96": [8.71, 1.35, 3.82], "Ta97": [3.45, 10.6, 8.03], "Ta98": [10.39, 9.36, 6.75], "Ta99": [3.81, 2.0, 9.96], "Ta100": [5.1, 10.8, 1.44], "Ta101": [10.8, 8.6, 10.43], "Ta102": [10.94, 7.14, 3.25], "Ta103": [6.14, 4.61, 7.6], "Ta104": [2.13, 10.98, 0.42], "Hf105": [7.33, 2.0, 0.21]}}, "gap_in_hse06_ev": 4.88, "gap_in_r2scan_ev": 3.79, "levels": [{"charges": "0/−1", "above_valence_edge_in_hse06_ev": 1.14, "below_conduction_edge_in_hse06_ev": 3.73, "above_valence_edge_in_r2scan_ev": 0.43, "notes_on_hse06": ["Here the spin changes on the atoms beside the Hf, and hardly on the Hf itself."]}, {"charges": "−1/−2", "above_valence_edge_in_hse06_ev": 4.73, "below_conduction_edge_in_hse06_ev": 0.15, "above_valence_edge_in_r2scan_ev": 3.84, "notes_on_hse06": ["Here a carrier lies mainly on the film's atoms beyond the defect's first neighbours at charge −2, in a trap that the film has anyway or that the defect made."]}], "vertical_levels": [{"from_charge": "0", "to_charge": "−1", "above_valence_edge_in_hse06_ev": 2.84, "below_conduction_edge_in_hse06_ev": 2.03}], "states_in_hse06": [{"charge": "0", "unpaired_electrons": 1, "carriers": "on or beside the defect", "lowest_of_the_charges_tried_at_fermi_levels": "below 1.14 eV", "formation_energy_in_r2scan_ev": 0.58, "bonds_of_the_added_Hf": "O at 1.95, O at 1.98, O at 2.14, O at 2.21, O at 2.25, O at 2.27, O at 2.29 Å", "atoms_with_most_spin": [{"atom": "O68", "spin": 0.86, "from_the_added_atom_angstrom": 2.2, "bonds": "Ta at 2.08, Hf at 2.21 Å"}], "other_minima": [{"uncorrected_energy_over_this_in_hse06_ev": -0.24, "unpaired_electrons": 1, "carriers": "some trapped elsewhere in the film"}, {"uncorrected_energy_over_this_in_hse06_ev": 0.35, "unpaired_electrons": 1}], "unpaired_electrons_tried_in_either_method": [1], "starts": {"HSE06": 4, "r²SCAN": 10}, "largest_force_ev_per_angstrom": 0.02, "relaxed_positions_of_atoms_that_moved_over_0.15_angstrom": {"O1": [6.97, 5.77, 3.0], "O4": [6.23, 8.54, 7.36], "O5": [8.77, 11.15, 3.32], "O6": [-0.03, 5.37, 7.31], "O9": [7.61, 6.24, 7.92], "O12": [8.75, 4.36, 0.42], "O15": [10.13, 8.53, 3.86], "O16": [6.7, 3.51, 1.62], "O19": [8.24, 8.77, 2.09], "O30": [6.11, 9.43, 0.62], "O34": [6.9, 7.34, 4.97], "O35": [10.67, 11.58, 1.59], "O37": [3.43, 9.91, 1.34], "O42": [1.85, 0.31, 1.73], "O44": [5.1, 11.0, 6.3], "O46": [8.9, 2.01, 9.72], "O47": [9.52, 9.81, 0.35], "O49": [10.89, 8.16, 1.49], "O52": [9.72, 5.78, 2.36], "O53": [7.13, 6.86, 10.95], "O56": [1.04, 7.3, 2.96], "O59": [6.26, 4.97, 5.78], "O60": [0.06, 10.74, 3.51], "O61": [10.02, 5.32, 9.18], "O62": [2.4, 8.89, 4.49], "O64": [4.74, 1.44, 2.88], "O68": [6.68, 0.59, 0.67], "O75": [7.6, 9.72, 9.4], "Ta76": [7.69, 8.68, 11.1], "Ta79": [9.83, 9.85, 2.42], "Ta81": [6.72, 10.31, 7.91], "Ta85": [1.45, 10.43, 4.91], "Ta89": [10.37, 1.32, 0.48], "Ta90": [0.64, 1.1, 2.92], "Ta102": [10.94, 6.99, 3.12], "Hf105": [7.37, 2.6, 0.04]}}, {"charge": "−1", "unpaired_electrons": 0, "lowest_of_the_charges_tried_at_fermi_levels": "above 1.14 eV and below 4.73 eV", "formation_energy_in_r2scan_ev": 1.01, "correction_included_in_hse06_ev": -0.01, "bonds_of_the_added_Hf": "O at 1.95, O at 1.98, O at 2.04, O at 2.13, O at 2.26, O at 2.52, O at 2.54 Å", "unpaired_electrons_tried_in_either_method": [0], "starts": {"HSE06": 1, "r²SCAN": 7}, "largest_force_ev_per_angstrom": 0.027, "relaxed_positions_of_atoms_that_moved_over_0.15_angstrom": {"O1": [6.94, 5.75, 2.95], "O4": [6.22, 8.54, 7.3], "O8": [5.58, 2.26, 9.81], "O9": [7.61, 6.25, 7.88], "O12": [8.76, 4.4, 0.43], "O15": [10.11, 8.55, 3.86], "O16": [6.72, 3.45, 1.62], "O19": [8.21, 8.79, 2.07], "O30": [6.09, 9.43, 0.57], "O34": [6.93, 7.32, 4.93], "O35": [10.67, 11.56, 1.59], "O37": [3.46, 9.94, 1.32], "O42": [1.86, 0.31, 1.73], "O47": [9.51, 9.81, 0.33], "O52": [9.7, 5.78, 2.41], "O53": [7.08, 6.88, 10.89], "O56": [1.03, 7.31, 2.97], "O59": [6.27, 4.97, 5.77], "O60": [0.1, 10.74, 3.52], "O61": [10.01, 5.31, 9.14], "O62": [2.42, 8.87, 4.5], "O64": [4.75, 1.41, 2.86], "O68": [6.74, 0.5, 0.76], "Ta76": [7.66, 8.7, 11.05], "Ta77": [8.17, 4.53, 2.3], "Ta79": [9.79, 9.84, 2.41], "Ta81": [6.71, 10.3, 7.85], "Ta85": [1.47, 10.42, 4.91], "Ta89": [10.42, 1.33, 0.51], "Ta100": [5.26, 10.89, 1.34], "Ta102": [10.93, 6.99, 3.13], "Hf105": [7.32, 2.35, 0.13]}}, {"charge": "−2", "unpaired_electrons": 1, "carriers": "some trapped elsewhere in the film", "lowest_of_the_charges_tried_at_fermi_levels": "above 4.73 eV", "formation_energy_in_r2scan_ev": 4.85, "correction_included_in_hse06_ev": 0.05, "bonds_of_the_added_Hf": "O at 1.95, O at 1.98, O at 2.05, O at 2.13, O at 2.24, O at 2.50, O at 2.55 Å", "atoms_with_most_spin": [{"atom": "Ta96", "spin": 0.56, "from_the_added_atom_angstrom": 4.0, "bonds": "O at 1.87, O at 2.04, O at 2.04, O at 2.10, O at 2.15, O at 2.15 Å"}], "unpaired_electrons_tried_in_either_method": [1], "starts": {"HSE06": 2, "r²SCAN": 8}, "largest_force_ev_per_angstrom": 0.028, "relaxed_positions_of_atoms_that_moved_over_0.15_angstrom": {"O1": [6.95, 5.76, 2.97], "O3": [10.73, 1.28, 3.81], "O4": [6.23, 8.54, 7.34], "O5": [8.8, 11.09, 3.31], "O6": [-0.02, 5.37, 7.29], "O7": [11.24, 5.82, 4.57], "O8": [5.59, 2.26, 9.81], "O9": [7.61, 6.24, 7.9], "O12": [8.78, 4.36, 0.42], "O15": [10.15, 8.52, 3.87], "O16": [6.74, 3.45, 1.62], "O19": [8.28, 8.72, 2.07], "O30": [6.12, 9.42, 0.61], "O34": [6.92, 7.33, 4.95], "O35": [10.69, 11.58, 1.58], "O37": [3.46, 9.94, 1.31], "O42": [1.85, 0.32, 1.73], "O44": [5.1, 10.99, 6.29], "O46": [8.89, 1.98, 9.76], "O47": [9.54, 9.8, 0.33], "O49": [10.92, 8.13, 1.47], "O52": [9.71, 5.81, 2.36], "O53": [7.1, 6.85, 10.93], "O56": [1.07, 7.3, 2.96], "O59": [6.26, 4.97, 5.78], "O60": [0.08, 10.72, 3.5], "O61": [10.0, 5.3, 9.13], "O62": [2.43, 8.88, 4.5], "O64": [4.73, 1.42, 2.85], "O68": [6.73, 0.49, 0.77], "O75": [7.61, 9.71, 9.38], "Ta76": [7.69, 8.67, 11.1], "Ta79": [9.86, 9.86, 2.43], "Ta81": [6.73, 10.3, 7.9], "Ta85": [1.48, 10.45, 4.89], "Ta89": [10.4, 1.33, 0.48], "Ta90": [0.63, 1.09, 2.93], "Ta100": [5.26, 10.88, 1.35], "Ta102": [10.95, 6.99, 3.1], "Hf105": [7.34, 2.35, 0.14]}}]}